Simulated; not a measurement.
{"material": "Cu3Sn", "structure_type": "space group P6_3/mmc", "space_group": "P6_3/mmc (194)", "method": "Plane-wave PAW DFT, on a perfect, fully ordered crystal. r²SCAN, PBEsol and RPBE each relaxed it at 0 K within its space group, and searched its primitive cell for a lower electronic or magnetic state. Each keeps its own lattice. The main method is r²SCAN, whose lattice and moments any further method takes, with no such search. Spin–orbit coupling is left out unless it's named. Each film or square line is a flawless single crystal at 295 K, with the bulk's bands, and with walls that are assumed to scatter every electron diffusely. Grain boundaries, liners, surface states and confinement are left out, so the narrowest widths only show that model's limit. It's solved in the relaxation-time approximation, in which each state takes the transport time of the nearest patch of the Fermi surface in the bulk's full Boltzmann solution for scattering by phonons. A mean is over 192 evenly spread orientations, as for long grains in series.", "lab_check": "This model passed its lab check on elemental metals' films. With diffuse faces the main method differed from 16 measured rises in resistivity of thin single-crystal films, of 6 elemental metals and nearly all from one laboratory, by 39% on average (12 too low), where our limit for passing is 50%, and gave about half of the one magnet's. It differed from 12 less certain values by a factor of 1.5 on average. An earlier study of this model missed a stricter limit on more films. Lines are unchecked. No compound has a firm check.", "conventional_cell_by_method": {"r²SCAN": {"a_A": 5.5167, "c_A": 4.2626}, "PBEsol": {"a_A": 5.4878, "c_A": 4.2437}, "RPBE": {"a_A": 5.6582, "c_A": 4.3652}}, "primitive_cell_in_r²SCAN": {"vectors_A": [[5.5167, 0.0, 0.0], [-2.7584, 4.7776, 0.0], [0.0, 0.0, 4.2626]], "fractional_sites": [["Cu", 0.8447, 0.6894, 0.25], ["Cu", 0.3106, 0.1553, 0.25], ["Cu", 0.8447, 0.1553, 0.25], ["Cu", 0.1553, 0.3106, 0.75], ["Cu", 0.6894, 0.8447, 0.75], ["Cu", 0.1553, 0.8447, 0.75], ["Sn", 0.3333, 0.6667, 0.25], ["Sn", 0.6667, 0.3333, 0.75]]}, "largest_difference_from_a_fuller_solution_on_the_Cartesian_axes_at_5_to_20_nm_percent": {"r²SCAN": 0.8, "PBEsol": 0.8, "RPBE": 0.7, "r²SCAN with spin–orbit coupling": 0.8}, "widths_nm": [2, 3, 4, 5, 7, 10, 15, 20, 30, 50], "mean_resistivity_uohm_cm": {"r²SCAN": {"bulk": 7.16, "film": [27.6, 21.6, 18.3, 16.3, 13.9, 11.9, 10.3, 9.51, 8.68, 8.03], "line": [54.9, 39.2, 31.3, 26.5, 21.0, 16.8, 13.5, 11.8, 10.2, 8.89]}, "PBEsol": {"bulk": 6.91, "film": [27.0, 21.1, 17.9, 15.9, 13.5, 11.6, 10.0, 9.24, 8.42, 7.78], "line": [54.1, 38.6, 30.8, 26.0, 20.6, 16.4, 13.2, 11.5, 9.9, 8.63]}, "RPBE": {"bulk": 8.52, "film": [30.5, 24.0, 20.5, 18.3, 15.7, 13.6, 11.9, 11.0, 10.1, 9.44], "line": [59.5, 42.7, 34.2, 29.1, 23.2, 18.7, 15.2, 13.4, 11.7, 10.3]}, "r²SCAN with spin–orbit coupling": {"bulk": 7.34, "film": [28.0, 21.9, 18.6, 16.6, 14.1, 12.1, 10.5, 9.71, 8.87, 8.22], "line": [55.6, 39.7, 31.7, 26.9, 21.3, 17.0, 13.7, 12.0, 10.4, 9.09]}}, "least_and_most_of_the_orientations_tried_in_r²SCAN_uohm_cm": {"film": {"5 nm": [14.0, 19.1], "10 nm": [10.4, 13.3], "20 nm": [8.35, 10.1]}, "line": {"5 nm": [23.0, 29.1], "10 nm": [14.9, 17.9], "20 nm": [10.4, 12.4]}}, "by_top_face_in_r²SCAN_uohm_cm": {"(0001), with the current along [11-20]": {"film": {"5 nm": 14.0, "10 nm": 11.2, "20 nm": 9.49}, "line": {"5 nm": 23.0, "10 nm": 15.5, "20 nm": 11.6}}, "(0001), with the current at right angles to [11-20]": {"film": {"5 nm": 14.0, "10 nm": 11.2, "20 nm": 9.49}, "line": {"5 nm": 27.1, "10 nm": 17.2, "20 nm": 12.2}}, "(10-10), with the current along [0001]": {"film": {"5 nm": 14.6, "10 nm": 10.6, "20 nm": 8.39}, "line": {"5 nm": 23.6, "10 nm": 14.9, "20 nm": 10.4}}, "(10-10), with the current at right angles to [0001]": {"film": {"5 nm": 15.1, "10 nm": 11.6, "20 nm": 9.63}, "line": {"5 nm": 23.0, "10 nm": 15.6, "20 nm": 11.6}}, "(11-20), with the current along [0001]": {"film": {"5 nm": 14.1, "10 nm": 10.4, "20 nm": 8.35}, "line": {"5 nm": 23.6, "10 nm": 14.9, "20 nm": 10.4}}, "(11-20), with the current at right angles to [0001]": {"film": {"5 nm": 18.5, "10 nm": 13.0, "20 nm": 10.1}, "line": {"5 nm": 27.1, "10 nm": 17.2, "20 nm": 12.2}}, "(10-11), with the current along [-12-10]": {"film": {"5 nm": 16.0, "10 nm": 12.0, "20 nm": 9.83}, "line": {"5 nm": 23.2, "10 nm": 15.7, "20 nm": 11.7}}, "(10-11), with the current at right angles to [-12-10]": {"film": {"5 nm": 18.8, "10 nm": 13.0, "20 nm": 9.93}, "line": {"5 nm": 28.1, "10 nm": 17.4, "20 nm": 12.0}}}, "mean_resistivity_of_a_10_nm_line": {"range_across_methods_as_percent_of_their_mean": 13.0, "over_copper's_in_the_same_functional": {"r²SCAN": 2.06, "PBEsol": 2.05, "RPBE": 2.16, "r²SCAN with spin–orbit coupling": 2.1}}, "mean_resistivity_of_a_5_nm_line": {"range_across_methods_as_percent_of_their_mean": 11.0, "over_copper's_in_the_same_functional": {"r²SCAN": 1.83, "PBEsol": 1.81, "RPBE": 1.89, "r²SCAN with spin–orbit coupling": 1.85}}, "run_times": ["r²SCAN relaxation of the crystal, with a search for lower electronic states, in the DFT code (8 atoms): 97 s on 32 vCPUs (AMD EPYC 9755).", "PBEsol relaxation of the crystal, with a search for lower electronic states, in the DFT code (8 atoms): 42 s on 32 vCPUs (Intel Xeon).", "RPBE relaxation of the crystal, with a search for lower electronic states, in the DFT code (8 atoms): 63 s on 32 vCPUs (AMD EPYC 9755).", "r²SCAN phonons and phonon-limited resistivity, in the DFT code (8 atoms): 1,624 s on 32 vCPUs (AMD EPYC 9755).", "PBEsol phonons and phonon-limited resistivity, in the DFT code (8 atoms): 92 s on one H100.", "RPBE phonons and phonon-limited resistivity, in the DFT code (8 atoms): 1,143 s on 32 vCPUs (Intel Xeon).", "r²SCAN with spin–orbit coupling phonons and phonon-limited resistivity, in the DFT code (8 atoms): 15,752 s on 32 vCPUs (AMD EPYC 9755)."]}